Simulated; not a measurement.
{"formula": "BaCrC", "space_group": "P4/nmm", "property": "magnetocrystalline anisotropy and orbital moments", "method": {"name": "r²SCAN with spin–orbit coupling, in the projected form, by second variation, summed by tetrahedra", "program": "dft", "known_error": "On 20 ferromagnetic metals in our tests, given their measured structures and orders, it had the measured easy direction for 16 and the anisotropy constant within a factor of two for 10, but another order can reverse its sign. r²SCAN has no unique form for spins that can tilt. On 60 random magnets with small cells, in the DFT code but with smearing, older PAW data and coarser k-meshes, the spin–orbit part in its multicollinear form, which we trust less, differed from the projected form's by a median of 21%, and had the other sign for 6. In the projected form, second variation came within 10% of self-consistent runs for 56 of the 58 of those that had both."}, "notes": ["The anisotropy is for 0 K, and includes the dipolar energy. We haven't tested the orbital moments against measurements.", "The remaining notes are on the crystal's structure and ground state.", "r²SCAN puts the magnetic metals Cr, Fe and Co too low in energy beside many of their compounds, so one that has been made can seem unstable, most of all where that element is among its competing phases.", "r²SCAN+rVV10 can give a metal moments that are too large, or that the real one lacks, and can choose the wrong order."], "structure": {"origin_choice": 2, "cell": {"a": 3.739, "c": 9.508}, "sites": [["Ba", "2c", 0.25, 0.25, 0.2908], ["Cr", "2a", 0.75, 0.25, 0], ["C", "2c", 0.25, 0.25, 0.9188]], "relaxed_in": "r²SCAN+rVV10", "starting_structure": "a guess, made by putting other elements into a known structure and scaling its cell"}, "values": {"anisotropy_constant_MJ_per_m3": 0.63, "anisotropy_energy_meV_per_magnetic_atom": 0.26, "easy_axis": "c", "direction_is_clear_of_the_k_point_error": true, "orbital_moments_μB": {"spins along c": {"Ba": -0.003, "Cr": 0.001}, "spins along a": {"Ba": -0.003, "Cr": -0.022}}}, "ground_state": {"method": "r²SCAN+rVV10", "program": "dft", "energy_above_hull_meV_per_atom": 111, "magnetic_order": "antiferromagnetic"}, "notes_on_the_results": {"notes": ["In the calculated order, spins are parallel out to 8.36 Å, and opposed in all of the Cr–Cr pairs at 9.51 Å and in none at 9.53 Å. The real crystal's pattern can be another.", "Spin–orbit coupling is added to the collinear state by second variation. In r²SCAN the spin moments within atomic spheres are Ba ±0.18, Cr ±1.91, C ±0.26 μB.", "The easy axis is c. Spins at right angles to it, along a, cost 0.262 meV per magnetic atom more, so K = 0.63 MJ/m³, to within about 0.02 from the k-points and how they are summed.", "In meV per magnetic atom, the energy along a less that along c is made of +0.330 from spin–orbit coupling in second variation with smearing, +0.016 from removing the smearing and −0.085 from the dipolar fields between the atoms (without a sample's shape). Half the change in each element's spin–orbit energy is Ba +0.186, Cr +0.138, C +0.001. That splits what two elements cause together equally between them, and would add up to the first part if second order were exact.", "Orbital moments are means over a site's atoms, projected on orthogonalised (Löwdin) atomic orbitals, in second variation, and positive where parallel to the atom's spin.", "The dipolar part is summed over the spin density of the run without spin–orbit coupling. It leaves out each atom's field on itself, taking an atom to be all the points that lie nearest to it. With touching spheres as the atoms, it would be −0.069 meV per magnetic atom, in place of −0.085.", "In its projected form, r²SCAN sees the spin density only along the direction that is being tested, so a tilt of the spins away from that direction has no exchange field.", "The finest k-mesh has 1,296 points. The directions' energies are summed on it by tetrahedra, which have no smearing but converge more slowly with the k-mesh. The density, the spin and orbital moments and the elements' shares have a Gaussian smearing of 0.1 eV. The PAW data and the cutoff, of 528 eV, are the defaults of the DFT code."]}, "run_times": {"this_property": ["r²SCAN single point (12 atoms, 162 k-points, spin-polarised): 41 s on 4 vCPUs (Intel Xeon).", "NumPy and SciPy, dipolar sum over the spin density: 10 s on 4 vCPUs (Intel Xeon).", "r²SCAN single point with force-theorem magnetic anisotropy, continued from the converged state, 2 runs (12 atoms, 162 k-points, spin-polarised): 2.8 min and 8.0 min (1,296-point k-mesh for the non-self-consistent bands) on 4 vCPUs (Intel Xeon).", "Together these used 47 vCPU-minutes."]}}